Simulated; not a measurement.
{"formula": "TaNb5Ru6", "space_group": "Immm", "property": "optical response and colour of a metal", "method": {"name": "r²SCAN", "program": "dft", "known_error": "In our tests on 21 metals, its reflectance near 633 nm missed the measured one by 4 percentage points in the median, but by 19 to 28 in copper, TiN and AuAl₂, and in an earlier test by 38 in VN."}, "notes": ["The spectrum is that of independent particles, without local fields or spin–orbit coupling. The free electrons' damping isn't calculated, but taken as 0.1 eV. The transitions between bands are smeared by 0.1 eV, and their lifetimes, which would smooth peaks and dips, are left out.", "A reflectance is a flat surface's at normal incidence, and the colour is that of its mirror reflection in daylight. They and ε are means over polarisations. The film is free-standing and has that mean ε, and the sunlight is AM1.5G. The sphere is far smaller than the wavelength, and a value for a range is a mean over photon energy.", "The lowest plasmon is taken as the first energy at which ε₁ rises through zero with an ε₂ under 2, or under 5 if that zero is sharp. The strongest peak of energy loss can lie far higher. Over 8 eV ε₁ often grazes zero, so the plasmon can be many eV wide, and another zero could have counted. Its energy hasn't been tested against measurement."], "values": {"unscreened_plasma_energy_of_free_electrons_eV": 3.89, "least_unscreened_plasma_energy_over_polarisations_eV": 3.48, "polarisation_of_plasmon_and_onset": "along a", "lowest_plasmon_eV": 10.72, "interband_onset_eV": null, "reflectance_percent": {"450 nm": 60, "550 nm": 59, "633 nm": 59, "650 nm": 59}, "permittivity_at_633_nm": {"ε1": 10, "ε2": 34}, "interband_ε2": {"0.5 eV": 61, "0.75 eV": 38, "1 eV": 40, "1.25 eV": 39, "1.5 eV": 37, "2 eV": 34, "3 eV": 29, "5 eV": 16}, "colour_CIELAB": {"L*": 81, "a*": -1, "b*": -1, "C*": 1}, "sunlight_absorbed_by_an_opaque_piece_percent": 39, "daylight_through_a_10_nm_film_percent": 11, "width_of_hyperbolic_range_eV": 0.0, "absorption_of_a_small_sphere_in_water_um2_per_um3": {"400 to 700 nm": 7.4, "700 to 1350 nm": 3.1}, "mean_interband_ε2_from_800_to_2500_nm": 41}, "structure": {"cell": {"a": 4.331, "b": 6.908, "c": 12.653}, "sites": [["Ta", "2a", 0, 0, 0], ["Nb", "2d", 0.5, 0, 0.5], ["Nb", "4i", 0, 0, 0.3585], ["Nb", "4j", 0.5, 0, 0.1835], ["Ru", "4h", 0, 0.2862, 0.5], ["Ru", "8l", 0, 0.2265, 0.1677]], "relaxed_in": "r²SCAN", "starting_structure": "a guess, made by putting other elements into another crystal's structure, and relaxing or resizing it with learned potentials"}, "ground_state": {"method": "r²SCAN", "program": "dft", "energy_above_hull_meV_per_atom": 0, "magnetic_order": "none"}, "notes_on_the_results": {"notes": ["The free electrons' plasma energy is 3.89 eV (4.5 along a, 3.5 along b and 3.6 along c). The plasmon is given for light polarised along a, where the crystal conducts best. That polarisation's ε₁ first rises through zero at 0.72 eV, but with an ε₂ of 40 that is too damped to count as a plasmon. The lowest zero that is sharp, or has little loss, is the plasmon at 10.72 eV.", "For light polarised along a, the ε₂ of the transitions between bands is already over 1 at 0.3 eV, the lowest energy that is looked at, so no onset is given. A clear window, in which it stays under 1 just above the plasmon, is looked for only where the plasmon lies under 5 eV.", "At 633 nm, depending on the polarisation, it reflects 57% along a, 60% along b and 59% along c, a contrast of 3 points.", "The absorption of a small sphere of it in water has no strong, clear peak between 0.5 and 5 eV, but rises to 30 μm² per μm³ by 5 eV. The sphere's plasmon needs ε₁ near −3.5 and a small ε₂.", "From 2.58 eV to 3.36 eV, ε₁ is negative for one polarisation and positive for another, and that is the widest of several such stretches. But to count as hyperbolic it has to be larger in size than ε₂ in both, and no such range is 0.05 eV wide. Within that stretch it comes nearest at 2.88 eV, where ε is −4.4 + 28i along a, 7.4 + 30i along b and 1.6 + 29i along c."]}, "run_times": {"this_property": ["r²SCAN single point with independent-particle optics (12 atoms, 320 k-points, 160-point k-mesh for the optics, 207 bands, k·p interpolation between the k-points): 4.2 min on 4 vCPUs (AMD EPYC)."]}}